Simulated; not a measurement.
{"formula": "Ag3TaSe3S", "space_group": "R3m", "property": "band gap", "method": {"name": "HSE06, without phonons or spin–orbit coupling, but for the values that name the coupling", "program": "dft", "known_error": "In our tests on nine compounds of Cu with an early transition metal, HSE06 was usually too wide, by 0.3 eV on average, and in two such oxides of Ag it was within 0.25."}, "notes": ["The change that spin–orbit coupling makes to the gap is from HSE06 made self-consistent with it.", "Coordinates of k are in the reciprocal axes of the conventional cell."], "structure": {"cell": {"a": 8.52, "c": 10.894}, "sites": [["Ag", "9b", 0.1667, 0.8333, 0], ["Ta", "3a", 0, 0, 0.1669], ["Se", "9b", 0.1588, 0.8412, 0.2408], ["S", "3a", 0, 0, 0.9541]], "relaxed_in": "r²SCAN+rVV10", "starting_structure": "a guess, made by putting other elements into another crystal's structure, and relaxing or resizing it with learned potentials"}, "values": {"band_gap_eV": 2.49, "gap_type": "indirect", "valence_top_at": "zone-boundary point k = (0, 0, 1.5)", "conduction_bottom_at": "Γ", "least_direct_gap_eV": 3.0, "least_direct_gap_at": "zone-boundary point k = (0, 0, 1.5)", "band_gap_with_spin_orbit_eV": 2.47, "least_direct_gap_with_spin_orbit_eV": 2.95}, "ground_state": {"method": "r²SCAN+rVV10", "program": "dft", "energy_above_hull_meV_per_atom": 37, "band_gap_eV": 1.84, "band_gap_with_spin_orbit_eV": 1.82, "magnetic_order": "none"}, "run_times": {"this_property": ["HSE06 single point with band energies, 2 runs (8 atoms): 20 s (3×3×3 k-mesh, bands at 1 k-point) and 31 s (54 k-points, bands at 2 k-points) on 16 vCPUs (AMD EPYC).", "HSE06+SOC single point with band energies (8 atoms, 3×3×3 k-mesh, bands at 1 k-point): 2.9 min on 16 vCPUs (AMD EPYC).", "Together these used 59 vCPU-minutes."]}}